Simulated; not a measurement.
{"formula": "BaGe2", "space_group": "Pnma", "property": "point defect", "of": {"defect": "interstitial H"}, "method": {"name": "HSE06 supercell at one k-point, with the atoms held where r²SCAN left them after a search in PBEsol, and corrected for its size", "program": "VASP 6.6.1, with our DFT code for the band gap and the permittivities, and pydefect 0.10.1 for the correction", "known_error": "Hydrogen's levels were 0.09 eV from measured ones on average in eight semiconductors."}, "notes": ["Charges from +1 to −1 were calculated, in a supercell of 48 atoms whose images lie 11.5 Å apart. There, at one mean-value k-point, away from Γ, VASP relaxed twelve defect structures with PBEsol, and then, with r²SCAN, the best at each charge that the defect held. A relaxation stops, often at its first step in the second functional, once it is predicted to gain under 4 meV more in the first or 8 meV in the second, and that gain is counted. One that runs out of steps may have up to 50 meV left. The size correction (after Kumagai and Oba) uses a static permittivity of 18.2 to 19.6 by axis.", "Only its likeliest places were calculated, so a lower one may have been missed. Only the nearest neighbours are listed, so longer bonds may be left out."], "structure": {"cell": {"a": 9.181, "b": 6.844, "c": 11.704}, "sites": [["Ba", "4c", 0.0137, 0.25, 0.1918], ["Ba", "4c", 0.3457, 0.25, 0.9057], ["Ge", "4c", 0.1955, 0.25, 0.4608], ["Ge", "4c", 0.422, 0.25, 0.5908], ["Ge", "8d", 0.1933, 0.0647, 0.6482]], "relaxed_in": "r²SCAN", "starting_structure": "a calculated one from the Materials Project"}, "values": {"host_band_gap_eV": 0.99, "stable_charges": [1, -1], "transition_levels": [{"charges": "+1/-1", "above_valence_band_eV": 0.6, "below_conduction_band_eV": 0.39}]}, "ground_state": {"method": "r²SCAN", "program": "our DFT code", "energy_above_hull_meV_per_atom": 0, "magnetic_order": "none"}, "notes_on_the_results": {"notes": ["VASP then ran HSE06 on three of the defect's structures and on the perfect cell, with the atoms held. Those are the states that were stable in r²SCAN or might become so, and the hybrid hasn't tested any other charge. The valence-band top is the perfect cell's highest level, moved by r²SCAN's step from its k-point to the true top, and the gap of 1.0 eV is HSE06's by our DFT code.", "As the Fermi level rises through the gap, the defect's charge goes from +1 to −1. (+1/−1) lies 0.60 eV above the valence-band top and 0.39 eV below the conduction-band bottom. It takes more than one electron at once (negative U), and there the charge 0 lies 0.20 eV higher.", "Counting from the valence-band top, the study from r²SCAN's energies, in the same gap, has (+1/−1) at 0.56 eV.", "At a charge of +1, it has 2 Ge at 1.69 to 1.86 Å. At a charge of −1, it has 1 Ge at 1.86 Å.", "The remaining notes are on the crystal's structure and ground state.", "At its size, the gap in r²SCAN is typically 20 to 40% too narrow, by our tests, and can be under half the real one."]}, "run_times": {"this_property": ["Our DFT code, r²SCAN single point (24 atoms, 18 k-points): 90 s on 4 vCPUs (AMD EPYC 7R43).", "Our DFT code, HSE06 single point with band energies (24 atoms, 18 k-points, bands at 3 k-points): 4.5 min on 32 vCPUs (AMD EPYC).", "Our DFT code, r²SCAN single point with band energies (24 atoms, 32 k-points, bands at 4 k-points): 45 s on 4 vCPUs (Intel Xeon 6975P-C).", "Our DFT code, r²SCAN DFPT Γ-point phonons, permittivity and Born charges with their ground state (24 atoms, 36 k-points, further k-points of its own for the field's response): 10 min on 16 vCPUs (AMD EPYC).", "pydefect, finite-size charge corrections, 14 runs: 2 to 3 s each on 4 vCPUs (AMD EPYC), summing to 30 s.", "Its runs, timed or not, include those on the perfect crystal, and the semilocal search for the defect's structures."]}}